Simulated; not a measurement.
{"material": "Sb(0001) on MoB(112) (α-MoB structure)", "family": "metal films on borides", "design": {"metal": "Sb(0001)", "substrate": "MoB(112)"}, "interface": "Sb(0001) on MoB(112) (α-MoB structure)", "metal_structure": "α-arsenic", "model": "A clean film on a clean face, at 0 K. It is strained to a common cell with at least six of its atoms to a layer, and never to a smaller one or a multiple of that, even where the two lattices match, so it usually meets the face at many different sites. The work of adhesion is the work to part them, or twice the metal's surface energy if that is less. The contact angle follows from it by the Young–Dupré equation.", "method": "r²SCAN+rVV10 with PAW at 450 eV, in the DFT code. The learned potential PET-MAD searched for the face's reconstruction and the film's placing, and DFT relaxed the lowest that it found, with the ceramic's lower half held and the film's outer layers rigid. There is no dipole correction. Each material's crystal and surface energy, and an insulator's band edges, were calculated once beforehand, and aren't among this design's timed runs.", "check_against_measurements": {"summary": "The work of adhesion was compared with published wetting, mostly read at second hand (Samsonov 1973, Passerone 2006 and 2007, and others). Nearly all is of liquid drops, whose works were divided by 0.78, the median ratio of the liquids' measured tensions to the calculated surface energies. On 18 pairs, changes were 1.21 J/m² off, against 1.36 for predicting none. All 18 were calculated to wet fully, though 13 were measured at over 90°, perhaps on oxidised faces. Each value is then twice the metal's surface energy, whatever the substrate. With one disputed pair, Cu on TiB₂, the method is no better than predicting no change. The height is unchecked. Those pairs are all on TiB₂, ZrB₂ and HfB₂, so the other borides are unchecked, as are films of Sb, Bi and compounds.", "properties": {"work of adhesion": {"bar": "missed, with an error in a change of 1.21 J/m² where at most 0.45 was allowed, and 55% of signs right where 80% were needed", "least_change_taken_as_resolved": "1.3 J/m²"}}}, "work_of_adhesion_J_per_m2": 0.6, "work_to_part_J_per_m2": 1.31, "work_to_part_before_sides_relax_J_per_m2": 1.66, "work_to_part_by_PET_MAD_J_per_m2": 0.97, "given_back_as_sides_relax_J_per_m2": {"film": 0.19, "ceramic": 0.16}, "contact_angle_degrees": 0, "metal_surface_energy_J_per_m2": 0.3, "ceramic_surface_energy_mean_of_both_faces_J_per_m2": 3.06, "first_layer_above_highest_ceramic_atom_angstrom": 2.14, "first_layer_to_nearest_ceramic_atom": {"Sb–B": {"least_angstrom": 2.53, "mean_angstrom": 2.99, "film_atoms": 7, "film_atoms_near_the_least": 2, "near_means_within_angstrom": 0.35}, "Sb–Mo": {"least_angstrom": 2.72, "mean_angstrom": 2.79, "film_atoms": 7, "film_atoms_near_the_least": 7, "near_means_within_angstrom": 0.35}}, "in_the_top_angstrom_of_a_cell_of_the_bare_face": "4 B and 4 Mo", "area_angstrom2": 115.5, "film_principal_strains": [0.0521, -0.0334], "angle_as_laid_between_film_shortest_in_plane_bond_and_face_shortest_repeat_degrees": 0.0, "k_mesh": [6, 1, 1], "crystals": ["MoB is indexed in I41/amd, with a = 3.111 Å, c = 16.931 Å, as DFT relaxed it. It started from the Crystallography Open Database's entry 9008953, which PET-MAD relaxed first.", "Sb is indexed in R-3m, with a = 4.328 Å, c = 11.344 Å, as DFT relaxed it. It started from the Crystallography Open Database's entry 9009655, which PET-MAD relaxed first."], "structure_relaxed_by_PET_MAD": {"cell_angstrom": [[4.4, 0.0, 0.0], [0.0, 26.24, 0.0], [0.0, 0.0, 29.544]], "elements": ["B", "B", "B", "B", "B", "B", "Mo", "Mo", "Mo", "Mo", "Mo", "Mo", "Mo", "Mo", "Mo", "Mo", "Mo", "Mo", "B", "B", "B", "B", "B", "B", "B", "B", "B", "B", "B", "B", "Mo", "Mo", "Mo", "Mo", "Mo", "Mo", "Mo", "Mo", "Mo", "Mo", "Mo", "Mo", "B", "B", "B", "B", "B", "B", "B", "B", "B", "B", "B", "B", "Mo", "Mo", "Mo", "Mo", "Mo", "Mo", "Mo", "Mo", "Mo", "Mo", "Mo", "Mo", "B", "B", "B", "B", "B", "B", "B", "B", "B", "B", "B", "B", "Mo", "Mo", "Mo", "Mo", "Mo", "Mo", "Mo", "Mo", "Mo", "Mo", "Mo", "Mo", "B", "B", "B", "B", "B", "B", "Sb", "Sb", "Sb", "Sb", "Sb", "Sb", "Sb", "Sb", "Sb", "Sb", "Sb", "Sb", "Sb", "Sb", "Sb", "Sb", "Sb", "Sb", "Sb", "Sb", "Sb", "Sb", "Sb", "Sb", "Sb", "Sb", "Sb", "Sb", "Sb", "Sb", "Sb", "Sb", "Sb", "Sb", "Sb", "Sb", "Sb", "Sb", "Sb", "Sb", "Sb", "Sb"], "positions_angstrom": [[3.287, 6.449, 5.5], [3.287, 15.196, 5.5], [3.287, 23.943, 5.5], [0.013, 2.076, 5.5], [0.013, 10.822, 5.5], [0.013, 19.569, 5.5], [2.21, 2.667, 5.799], [2.21, 11.414, 5.799], [2.21, 20.16, 5.799], [1.09, 7.04, 5.798], [1.09, 15.786, 5.798], [1.09, 24.533, 5.798], [3.294, 0.04, 6.126], [3.294, 8.787, 6.126], [3.294, 17.534, 6.126], [0.007, 4.414, 6.125], [0.007, 13.161, 6.125], [0.007, 21.907, 6.125], [2.228, 5.077, 5.868], [2.228, 13.824, 5.868], [2.228, 22.57, 5.868], [1.072, 0.704, 5.869], [1.072, 9.451, 5.869], [1.072, 18.198, 5.869], [1.094, 5.819, 7.602], [1.094, 14.566, 7.602], [1.094, 23.313, 7.602], [2.205, 1.445, 7.602], [2.205, 10.192, 7.602], [2.205, 18.939, 7.602], [0.027, 2.12, 7.812], [0.027, 10.866, 7.812], [0.027, 19.613, 7.812], [3.273, 6.493, 7.812], [3.273, 15.239, 7.812], [3.273, 23.986, 7.812], [1.1, 8.232, 8.207], [1.1, 16.979, 8.207], [1.1, 25.726, 8.207], [2.2, 3.859, 8.207], [2.2, 12.606, 8.207], [2.2, 21.352, 8.207], [0.0, 4.54, 8.384], [0.0, 13.287, 8.384], [0.0, 22.033, 8.384], [3.3, 0.167, 8.384], [3.3, 8.913, 8.384], [3.3, 17.66, 8.384], [3.289, 5.252, 9.753], [3.295, 14.008, 9.76], [3.303, 22.751, 9.768], [-0.007, 0.888, 9.764], [0.017, 9.636, 9.767], [0.007, 18.381, 9.759], [2.197, 1.587, 9.932], [2.224, 10.326, 9.918], [2.213, 19.072, 9.925], [1.088, 5.946, 9.938], [1.089, 14.697, 9.92], [1.101, 23.439, 9.944], [3.282, 7.676, 10.322], [3.278, 16.415, 10.309], [3.288, 25.15, 10.319], [-0.001, 3.303, 10.358], [0.034, 12.048, 10.313], [0.026, 20.794, 10.322], [2.194, 3.999, 10.581], [2.212, 12.745, 10.511], [2.212, 21.501, 10.543], [1.103, 8.368, 10.528], [1.099, 17.116, 10.512], [1.087, 25.853, 10.533], [1.092, 4.714, 11.998], [1.061, 13.513, 12.123], [1.125, 22.187, 12.076], [2.198, 0.314, 11.843], [2.27, 9.164, 12.098], [2.234, 17.845, 12.114], [-0.021, 1.045, 12.027], [0.046, 9.82, 12.008], [0.02, 18.53, 11.996], [3.308, 5.461, 12.052], [3.282, 14.18, 11.993], [3.343, 22.906, 12.069], [1.098, 7.227, 12.414], [1.066, 15.902, 12.37], [1.085, 24.617, 12.414], [2.191, 2.751, 12.486], [2.246, 11.572, 12.377], [2.238, 20.225, 12.381], [0.019, 3.392, 12.654], [0.064, 12.144, 12.6], [0.052, 20.863, 12.619], [3.28, 7.81, 12.585], [3.256, 16.502, 12.6], [3.278, 25.249, 12.582], [4.212, 23.333, 14.908], [6.664, 19.678, 15.054], [4.912, 42.075, 15.036], [3.297, 31.224, 14.742], [6.418, 26.593, 14.316], [2.835, 38.245, 15.01], [5.332, 34.491, 15.043], [6.396, 22.129, 16.52], [4.534, 18.358, 16.468], [2.746, 40.776, 16.476], [5.554, 29.481, 15.301], [4.175, 25.787, 16.412], [5.058, 37.044, 16.516], [3.201, 33.44, 16.667], [6.045, 24.631, 18.752], [4.16, 20.882, 18.752], [2.274, 17.134, 18.752], [5.417, 32.128, 18.752], [3.531, 28.38, 18.752], [4.788, 39.626, 18.752], [2.902, 35.877, 18.752], [3.95, 23.382, 20.262], [6.464, 19.633, 20.262], [4.579, 42.124, 20.262], [3.322, 30.879, 20.262], [5.836, 27.13, 20.262], [2.693, 38.376, 20.262], [5.207, 34.627, 20.262], [6.255, 22.132, 22.533], [4.369, 18.384, 22.533], [2.483, 40.875, 22.533], [5.626, 29.629, 22.533], [3.74, 25.881, 22.533], [4.998, 37.126, 22.533], [3.112, 33.378, 22.533], [6.045, 24.631, 24.044], [4.16, 20.882, 24.044], [2.274, 17.134, 24.044], [5.417, 32.128, 24.044], [3.531, 28.38, 24.044], [4.788, 39.626, 24.044], [2.902, 35.877, 24.044]]}, "structure_relaxed_by_DFT": {"cell_angstrom": [[4.4, 0.0, 0.0], [0.0, 26.24, 0.0], [0.0, 0.0, 29.544]], "elements": ["B", "B", "B", "B", "B", "B", "Mo", "Mo", "Mo", "Mo", "Mo", "Mo", "Mo", "Mo", "Mo", "Mo", "Mo", "Mo", "B", "B", "B", "B", "B", "B", "B", "B", "B", "B", "B", "B", "Mo", "Mo", "Mo", "Mo", "Mo", "Mo", "Mo", "Mo", "Mo", "Mo", "Mo", "Mo", "B", "B", "B", "B", "B", "B", "B", "B", "B", "B", "B", "B", "Mo", "Mo", "Mo", "Mo", "Mo", "Mo", "Mo", "Mo", "Mo", "Mo", "Mo", "Mo", "B", "B", "B", "B", "B", "B", "B", "B", "B", "B", "B", "B", "Mo", "Mo", "Mo", "Mo", "Mo", "Mo", "Mo", "Mo", "Mo", "Mo", "Mo", "Mo", "B", "B", "B", "B", "B", "B", "Sb", "Sb", "Sb", "Sb", "Sb", "Sb", "Sb", "Sb", "Sb", "Sb", "Sb", "Sb", "Sb", "Sb", "Sb", "Sb", "Sb", "Sb", "Sb", "Sb", "Sb", "Sb", "Sb", "Sb", "Sb", "Sb", "Sb", "Sb", "Sb", "Sb", "Sb", "Sb", "Sb", "Sb", "Sb", "Sb", "Sb", "Sb", "Sb", "Sb", "Sb", "Sb"], "positions_angstrom": [[3.287, 6.449, 5.5], [3.287, 15.196, 5.5], [3.287, 23.943, 5.5], [0.013, 2.076, 5.5], [0.013, 10.822, 5.5], [0.013, 19.569, 5.5], [2.21, 2.667, 5.799], [2.21, 11.414, 5.799], [2.21, 20.16, 5.799], [1.09, 7.04, 5.798], [1.09, 15.786, 5.798], [1.09, 24.533, 5.798], [3.294, 0.04, 6.126], [3.294, 8.787, 6.126], [3.294, 17.534, 6.126], [0.007, 4.414, 6.125], [0.007, 13.161, 6.125], [0.007, 21.907, 6.125], [2.228, 5.077, 5.868], [2.228, 13.824, 5.868], [2.228, 22.57, 5.868], [1.072, 0.704, 5.869], [1.072, 9.451, 5.869], [1.072, 18.198, 5.869], [1.094, 5.819, 7.602], [1.094, 14.566, 7.602], [1.094, 23.313, 7.602], [2.205, 1.445, 7.602], [2.205, 10.192, 7.602], [2.205, 18.939, 7.602], [0.027, 2.12, 7.812], [0.027, 10.866, 7.812], [0.027, 19.613, 7.812], [3.273, 6.493, 7.812], [3.273, 15.239, 7.812], [3.273, 23.986, 7.812], [1.1, 8.232, 8.207], [1.1, 16.979, 8.207], [1.1, 25.726, 8.207], [2.2, 3.859, 8.207], [2.2, 12.606, 8.207], [2.2, 21.352, 8.207], [0.0, 4.54, 8.384], [0.0, 13.287, 8.384], [0.0, 22.033, 8.384], [3.3, 0.167, 8.384], [3.3, 8.913, 8.384], [3.3, 17.66, 8.384], [3.292, 5.247, 9.744], [3.292, 14.011, 9.747], [3.306, 22.75, 9.752], [-0.007, 0.889, 9.747], [0.017, 9.636, 9.748], [0.01, 18.384, 9.75], [2.193, 1.581, 9.897], [2.227, 10.323, 9.902], [2.218, 19.068, 9.904], [1.09, 5.931, 9.921], [1.081, 14.694, 9.902], [1.103, 23.426, 9.91], [3.281, 7.676, 10.314], [3.275, 16.42, 10.31], [3.289, 25.154, 10.312], [-0.0, 3.294, 10.363], [0.034, 12.052, 10.312], [0.028, 20.797, 10.322], [2.191, 3.984, 10.578], [2.202, 12.751, 10.509], [2.212, 21.502, 10.535], [1.111, 8.368, 10.516], [1.106, 17.117, 10.498], [1.094, 25.847, 10.507], [1.106, 4.689, 12.006], [1.093, 13.478, 12.14], [1.138, 22.155, 12.066], [2.202, 0.317, 11.834], [2.236, 9.125, 12.101], [2.213, 17.825, 12.155], [-0.025, 1.016, 11.994], [0.016, 9.802, 11.977], [-0.002, 18.505, 11.966], [3.316, 5.441, 12.035], [3.307, 14.164, 11.968], [3.353, 22.902, 12.042], [1.085, 7.205, 12.381], [1.07, 15.883, 12.34], [1.081, 24.615, 12.381], [2.187, 2.728, 12.502], [2.243, 11.546, 12.354], [2.235, 20.2, 12.357], [0.012, 3.38, 12.702], [0.056, 12.115, 12.6], [0.038, 20.845, 12.605], [3.277, 7.777, 12.582], [3.264, 16.484, 12.61], [3.271, 25.251, 12.58], [4.18, 23.339, 14.81], [6.628, 19.644, 15.023], [4.868, 42.058, 14.995], [3.329, 31.25, 14.722], [6.238, 26.537, 14.333], [2.828, 38.23, 14.997], [5.377, 34.508, 15.003], [6.358, 22.116, 16.445], [4.502, 18.332, 16.437], [2.712, 40.761, 16.425], [5.593, 29.495, 15.286], [4.044, 25.77, 16.358], [5.088, 37.04, 16.498], [3.242, 33.45, 16.608], [6.028, 24.623, 18.625], [4.142, 20.875, 18.625], [2.256, 17.126, 18.625], [5.399, 32.12, 18.625], [3.514, 28.372, 18.625], [4.771, 39.618, 18.625], [2.885, 35.869, 18.625], [3.933, 23.374, 20.136], [6.447, 19.625, 20.136], [4.561, 42.117, 20.136], [3.304, 30.871, 20.136], [5.818, 27.122, 20.136], [2.676, 38.368, 20.136], [5.19, 34.62, 20.136], [6.238, 22.124, 22.407], [4.352, 18.376, 22.407], [2.466, 40.867, 22.407], [5.609, 29.622, 22.407], [3.723, 25.873, 22.407], [4.98, 37.119, 22.407], [3.094, 33.37, 22.407], [6.028, 24.623, 23.917], [4.142, 20.875, 23.917], [2.256, 17.126, 23.917], [5.399, 32.12, 23.917], [3.514, 28.372, 23.917], [4.771, 39.618, 23.917], [2.885, 35.869, 23.917]]}, "work_of_adhesion_is_capped": "The calculated work to part is larger than the metal's own work of cohesion, so the work of adhesion is the latter. The work to part is the interface's, and a margin of under about 0.1 J/m² doesn't settle which would break first.", "run_times": ["search of a film's placings with PET-MAD (138 atoms): 124 s on 16 vCPUs (AMD EPYC).", "r²SCAN+rVV10 relaxation of a slab, 5 runs (42 to 138 atoms): 47 to 278 s each on 16 vCPUs (AMD EPYC)."]}